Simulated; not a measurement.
{"formula": "Ag3Ga2AlSe6", "space_group": "I-4", "property": "dielectric response", "method": {"name": "r²SCAN perturbation theory, at 0 K", "program": "dft", "known_error": "In our tests against measurements, in r²SCAN, electronic permittivities over 5, in transition metals' compounds, were typically 16% too high (12 crystals), and static ones under 20 in those compounds were 13% off (10, mostly measured at room temperature)."}, "notes": ["In our tests on crystals that have gaps under 1.5 eV and no Pb or Bi, the electronic permittivity was up to 40% off.", "The indices and the reflectance, at normal incidence, hold well below the gap and above the vibrations, and the polarisability is by Clausius and Mossotti's relation. A single permittivity is a mean over directions, and the single index and the reflectance follow from the mean electronic permittivity. The principal indices are listed lowest first, and the birefringence is their spread.", "Tensors have x along a and y in the plane of a and b, and a Born tensor is that of the atom at its site's listed position, with a row for each direction of the field. An element's sites are numbered in the structure's order.", "The listed frequencies are harmonic, at Γ and transverse, with each degenerate set given once. Stability away from Γ wasn't calculated.", "The static permittivity is for a cell that keeps its shape, so it leaves out any part from a piezoelectric strain.", "The remaining notes are on the crystal's structure and ground state.", "r²SCAN puts Cu's and Ag's filled d levels too high, so such a compound's gap is typically 0.6 to 1.1 eV too narrow, and can close."], "caution": "Some of these results are doubtful; see the notes after them.", "structure": {"cell": {"a": 6.013, "c": 32.902}, "sites": [["Ag", "2a", 0, 0, 0], ["Ag", "2c", 0, 0.5, 0.25], ["Ag", "4e", 0, 0, 0.3341], ["Ag", "4f", 0, 0.5, 0.5832], ["Ga", "2b", 0, 0, 0.5], ["Ga", "2d", 0, 0.5, 0.75], ["Ga", "4e", 0, 0, 0.1667], ["Al", "4f", 0, 0.5, 0.0832], ["Se", "8g", 0.2147, 0.2506, 0.1244], ["Se", "8g", 0.2151, 0.251, 0.4581], ["Se", "8g", 0.2182, 0.2505, 0.7918]], "relaxed_in": "r²SCAN", "starting_structure": "a guess, made by putting other elements into another crystal's structure, and relaxing or resizing it with learned potentials"}, "values": {"static_permittivity": 9.81, "electronic_permittivity": 7.13, "ionic_permittivity": 2.68, "refractive_index": 2.67, "principal_refractive_indices": [2.64, 2.684, 2.684], "birefringence": 0.044, "reflectance_below_the_gap": 0.207, "electronic_polarisability_Å3_per_formula_unit": 47.7, "static_permittivity_tensor": [[9.86, 0, 0], [0, 9.86, 0], [0, 0, 9.7]], "electronic_permittivity_tensor": [[7.2, 0, 0], [0, 7.2, 0], [0, 0, 6.97]], "born_charges_e": [{"site": "Ag1", "mean": 1.19, "tensor": [[1.27, -0.07, 0], [0.07, 1.27, 0], [0, 0, 1.03]]}, {"site": "Ag2", "mean": 1.16, "tensor": [[1.27, 0.09, 0], [-0.09, 1.27, 0], [0, 0, 0.94]]}, {"site": "Ag3", "mean": 1.18, "tensor": [[1.28, -0.11, 0], [0.05, 1.27, 0], [0, 0, 0.98]]}, {"site": "Ag4", "mean": 1.18, "tensor": [[1.27, 0.06, 0], [-0.06, 1.25, 0], [0, 0, 1.03]]}, {"site": "Ga1", "mean": 2.75, "tensor": [[2.67, -0.1, 0], [0.1, 2.67, 0], [0, 0, 2.92]]}, {"site": "Ga2", "mean": 2.67, "tensor": [[2.68, 0.33, 0], [-0.33, 2.68, 0], [0, 0, 2.67]]}, {"site": "Ga3", "mean": 2.7, "tensor": [[2.72, -0.29, 0], [0.16, 2.61, 0], [0, 0, 2.77]]}, {"site": "Al", "mean": 2.58, "tensor": [[2.49, 0.42, 0], [-0.39, 2.5, 0], [0, 0, 2.75]]}, {"site": "Se1", "mean": -1.94, "tensor": [[-1.75, -0.07, 0.01], [0.05, -2.15, 0.75], [-0.08, 0.65, -1.93]]}, {"site": "Se2", "mean": -1.93, "tensor": [[-1.72, -0.07, -0.03], [0.08, -2.14, 0.74], [-0.09, 0.66, -1.93]]}, {"site": "Se3", "mean": -1.89, "tensor": [[-1.69, 0, -0.05], [0.02, -2.19, 0.78], [-0.03, 0.67, -1.79]]}], "infrared_active_frequencies_cm-1": [24, 25, 26, 42, 43, 44, 49, 54, 57, 74, 80, 81, 86, 131, 134, 137, 138, 147, 149, 151, 151, 152, 153, 161, 183, 198, 237, 237, 240, 242, 243, 246, 256, 346, 351, 355], "permittivity_that_each_adds": [0.0, 0.0, 0.08, 0.0, 0.0, 0.0, 0.0, 0.0, 0.01, 0.0, 0.0, 0.0, 0.18, 0.1, 0.02, 0.03, 0.21, 0.38, 0.0, 0.0, 0.01, 0.0, 0.14, 0.01, 0.0, 0.0, 0.17, 0.34, 0.26, 0.03, 0.14, 0.08, 0.02, 0.15, 0.29, 0.0], "other_optical_frequencies_cm-1": [45, 49, 83, 141, 150, 151, 154, 173, 182, 195, 208, 252, 358], "highest_polar_longitudinal_frequency_cm-1": 363}, "ground_state": {"method": "r²SCAN", "program": "dft", "energy_above_hull_meV_per_atom": 0, "magnetic_order": "none"}, "notes_on_the_results": {"notes": ["The k-mesh may be coarse for the vibrations. It wasn't refined further, since a small error in their forces would change the static permittivity by under 4%.", "The least direct gap is only 1.13 eV in r²SCAN, whose gaps are usually too narrow, so the electronic permittivity and the figures that grow with it may be too large. In our tests r²SCAN's ε∞ was 7% above measurement in GaAs, but 29% in Cu₂O, whose band edge has d states.", "Of the 2.68 that the ions add to the mean permittivity, 0.38 comes from the vibration at 147 cm⁻¹ (kinetic energy 70% Se, 17% Ag and 13% Ga), 0.34 from that at 237 cm⁻¹ (51% Se and 49% Ga) and 0.29 from that at 351 cm⁻¹ (82% Al and 17% Se). The lowest vibration that adds 0.1 or more is at 86 cm⁻¹ (40% Ag, 33% Se and 20% Ga), and adds 0.18. The polar vibrations' mean frequency, weighted by what each adds and taken over inverse squares, is 167 cm⁻¹. That leaves out those under 74 cm⁻¹, which together add only 0.10.", "The lowest optical vibration's kinetic energy is 66% Ag and 32% Se, and the highest one's 80% Al and 20% Se."]}, "run_times": {"this_property": ["r²SCAN DFPT Γ-point phonons, permittivity and Born charges with their ground state (24 atoms, 49 k-points, further k-points of its own for the field's response): 4.4 min on 16 vCPUs (AMD EPYC)."]}}